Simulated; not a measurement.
{"formula": "KMnP4O12", "space_group": "C2/m", "property": "phonon spectrum", "method": {"name": "harmonic phonons by finite displacements in r²SCAN+U", "program": "Our DFT code for the forces and phonopy 4.13 for the interpolation, with our own scripts for the force constants and sums", "known_error": "In our tests of r²SCAN, 11 of 136 crystals with a measured structure had an imaginary mode, and in 7 crystals whose lowest mode was at 20i to 73i cm⁻¹, VASP's lay within 9 cm⁻¹ of it."}, "notes": ["The force constants are from frozen waves at 6 distinct wavevectors, on a superlattice that is at least 10 Å across.", "The LO–TO splitting is from Born charges and ε∞ found by perturbation theory in our DFT code with PBEsol+U, on the crystal as relaxed in PBEsol+U, with a U of 3.9 eV on Mn, so the longitudinal modes and the highest frequency are less sure than the rest.", "The zone's boundary is listed only where a wave doubles the cell.", "The dispersion's lines are in the reciprocal axes of the conventional cell, and run from Γ up to the wave that doubles the primitive cell. A point with * is interpolated, which is least sure for the lowest branches, and can make a real mode imaginary. At ζ = 0 the longitudinal modes have their shift for that direction. Only the lowest and the highest modes are listed, and … stands for the rest.", "A negative frequency is an imaginary one.", "Wavevectors q are in the reciprocal axes of the conventional cell.", "The remaining notes are on the crystal's structure and ground state.", "In our tests on oxides, the gap in r²SCAN with a U missed measured ones by 0.5 eV on average, and was about as often too wide as too narrow.", "r²SCAN+U can choose the wrong magnetic order, or give one to a crystal that really has none."], "caution": "Some of these results are doubtful; see the notes after them.", "values": {"has_imaginary_modes": null, "highest_frequency_cm-1": 1331, "optical_frequencies_at_gamma_cm-1": [38, 73, 76, 83, 86, 91, 96, 101, 106, 116, 117, 119, 126, 131, 132, 137, 152, 164, 164, 180, 183, 187, 187, 191, 202, 202, 208, 210, 224, 228, 234, 242, 243, 251, 267, 281, 281, 284, 296, 330, 330, 332, 350, 350, 362, 363, 369, 378, 387, 403, 425, 427, 431, 450, 458, 464, 466, 474, 485, 487, 494, 517, 520, 528, 539, 540, 564, 581, 582, 588, 590, 597, 632, 716, 719, 723, 745, 761, 762, 770, 788, 879, 909, 949, 1000, 1000, 1028, 1039, 1043, 1079, 1092, 1093, 1101, 1123, 1126, 1143, 1175, 1196, 1199, 1200, 1204, 1284, 1287, 1294, 1325], "frequencies_at_zone_boundary_cm-1": {"q = (1, 0, 0)": [-9, 38, 41, 57, 57, 66, 77, 87, 96, 98, 102, 109, 115, 119, 119, 123, 125, 136, 150, 151, 152, 164, 167, 183, 184, 188, 198, 203, 206, 210, 215, 226, 227, 240, 243, 249, 254, 255, 276, 284, 288, 298, 318, 329, 333, 346, 353, 354, 365, 377, 384, 393, 404, 421, 425, 432, 442, 468, 472, 484, 485, 487, 495, 507, 508, 513, 516, 536, 556, 563, 567, 589, 593, 599, 601, 623, 721, 722, 724, 742, 759, 764, 766, 790, 878, 972, 979, 980, 1025, 1030, 1033, 1045, 1081, 1083, 1095, 1096, 1113, 1154, 1161, 1162, 1196, 1197, 1199, 1218, 1273, 1300, 1303, 1329], "q = (1/2, 1/2, 0)": [33, 52, 52, 58, 66, 68, 77, 80, 86, 88, 103, 107, 112, 120, 122, 125, 129, 130, 140, 148, 155, 162, 174, 187, 190, 191, 198, 198, 205, 213, 215, 215, 228, 237, 239, 245, 256, 258, 269, 283, 311, 314, 322, 324, 327, 331, 355, 361, 366, 369, 387, 388, 411, 417, 428, 433, 459, 463, 469, 471, 475, 488, 501, 502, 514, 515, 527, 530, 548, 571, 575, 586, 590, 593, 614, 619, 718, 722, 723, 746, 760, 761, 770, 788, 879, 923, 999, 1003, 1009, 1028, 1040, 1054, 1091, 1092, 1095, 1101, 1116, 1129, 1161, 1167, 1196, 1196, 1205, 1207, 1286, 1287, 1309, 1327], "q = (0, 0, 1/2)": [40, 49, 50, 74, 76, 86, 89, 94, 100, 102, 104, 104, 116, 127, 128, 132, 133, 139, 145, 145, 152, 154, 181, 185, 198, 206, 212, 214, 214, 220, 227, 228, 235, 241, 243, 252, 254, 265, 269, 271, 272, 299, 316, 329, 330, 347, 348, 349, 352, 354, 358, 401, 415, 425, 432, 438, 448, 456, 468, 484, 485, 490, 492, 498, 508, 517, 529, 536, 538, 561, 562, 579, 584, 594, 605, 633, 714, 729, 729, 743, 752, 770, 772, 794, 877, 913, 947, 966, 1027, 1039, 1053, 1064, 1076, 1086, 1094, 1096, 1102, 1107, 1123, 1136, 1206, 1215, 1247, 1268, 1284, 1305, 1307, 1320], "q = (1, 0, 1/2)": [43, 55, 55, 60, 76, 82, 87, 95, 107, 110, 110, 113, 118, 118, 119, 124, 132, 133, 146, 150, 157, 162, 172, 194, 198, 201, 204, 205, 213, 219, 232, 236, 238, 244, 245, 247, 252, 257, 268, 282, 292, 294, 312, 325, 326, 337, 349, 353, 353, 368, 373, 387, 412, 422, 423, 432, 455, 463, 466, 467, 487, 491, 492, 495, 508, 522, 524, 530, 553, 554, 573, 581, 584, 586, 613, 626, 714, 726, 735, 736, 760, 766, 774, 793, 877, 900, 940, 983, 1020, 1034, 1061, 1070, 1077, 1080, 1091, 1097, 1103, 1104, 1130, 1132, 1206, 1215, 1250, 1263, 1285, 1296, 1304, 1331], "q = (1/2, 1/2, 1/2)": [54, 58, 71, 72, 81, 83, 86, 92, 95, 98, 108, 110, 115, 121, 124, 125, 132, 144, 145, 150, 152, 152, 181, 183, 189, 189, 213, 213, 217, 219, 228, 232, 237, 241, 249, 254, 256, 256, 268, 274, 294, 295, 318, 324, 335, 336, 342, 349, 352, 355, 374, 384, 422, 424, 425, 431, 455, 465, 472, 472, 482, 489, 500, 502, 512, 515, 518, 529, 544, 563, 571, 573, 583, 588, 618, 625, 720, 720, 733, 743, 754, 767, 774, 793, 877, 904, 947, 976, 1024, 1030, 1060, 1071, 1074, 1083, 1093, 1097, 1102, 1104, 1126, 1133, 1210, 1210, 1257, 1258, 1291, 1292, 1313, 1322]}, "dispersion_cm-1": {"(ζ, 0, 0)": {"ζ = 0": [0, 0, 0, 38, 74, 76, 86, 88, 91, 96, 101, 106, 116, 117, 119, 126, 132, "…", 1213, 1287, 1294, 1298, 1325], "ζ = 1/2*": [15, 30, 53, 55, 64, 71, 75, 86, 88, 99, 102, 106, 112, 113, 122, "…", 1216, 1279, 1299, 1300, 1327], "ζ = 1": [-9, 38, 41, 57, 57, 66, 77, 87, 96, 98, 102, 109, 115, 119, 119, "…", 1218, 1273, 1300, 1303, 1329]}, "(0, ζ, 0)": {"ζ = 0": [0, 0, 0, 38, 73, 77, 83, 86, 91, 96, 101, 106, 116, 117, 126, 128, 131, "…", 1204, 1284, 1287, 1313, 1325], "ζ = 1/2*": [29, 33, 43, 56, 66, 67, 79, 84, 89, 93, 101, 109, 113, 120, 122, "…", 1209, 1279, 1294, 1309, 1327], "ζ = 1": [-9, 38, 41, 57, 57, 66, 77, 87, 96, 98, 102, 109, 115, 119, 119, "…", 1218, 1273, 1300, 1303, 1329]}, "(0, 0, ζ)": {"ζ = 0": [0, 0, 0, 38, 73, 76, 85, 86, 91, 96, 104, 106, 116, 117, 119, 126, 132, "…", 1248, 1287, 1294, 1300, 1325], "ζ = 1/4*": [43, 46, 55, 56, 69, 71, 82, 87, 89, 101, 110, 112, 116, 117, 126, "…", 1260, 1287, 1299, 1303, 1321], "ζ = 1/2": [40, 49, 50, 74, 76, 86, 89, 94, 100, 102, 104, 104, 117, 127, 128, "…", 1268, 1284, 1305, 1307, 1320]}}, "density_of_states": {"bin_width_cm-1": 100, "percent_of_modes": [9, 16, 14, 10, 11, 10, 2, 7, 1, 3, 7, 5, 5, 2], "percent_imaginary": "<0.1"}, "mean_frequency_cm-1": null, "zero_point_energy_meV_per_atom": null, "vibrational_entropy_J_per_K_mol_atoms": null, "isochoric_heat_capacity_J_per_K_mol_atoms": null}, "structure": {"cell": {"a": 16.598, "b": 12.298, "c": 5.267, "beta": 101.58}, "sites": [["K", "4i", 0.0964, 0, 0.7293], ["Mn", "4e", 0.25, 0.25, 0], ["P", "8j", 0.0763, 0.2211, 0.1735], ["P", "8j", 0.1875, 0.3807, 0.4854], ["O", "4g", 0, 0.2843, 0], ["O", "4i", 0.3481, 0, 0.5778], ["O", "8j", 0.0499, 0.1224, 0.2896], ["O", "8j", 0.106, 0.3132, 0.3858], ["O", "8j", 0.14, 0.2075, 0.0058], ["O", "8j", 0.2093, 0.3714, 0.7757], ["O", "8j", 0.2476, 0.1447, 0.6639]], "relaxed_in": "r²SCAN+U (U = 1.7 eV on Mn)", "starting_structure": "a calculated one from the Materials Cloud three-dimensional crystals database, as copied in the data set Massive Atomic Diversity"}, "ground_state": {"method": "r²SCAN+U", "program": "our DFT code", "energy_above_hull_meV_per_atom": 0, "magnetic_order": "antiferromagnetic"}, "notes_on_the_results": {"notes": ["It isn't settled whether any mode is imaginary. The lowest calculated mode is 9i cm⁻¹ at the zone-boundary point q = (1, 0, 0). That mode's stiffness is within the calculation's noise of zero. It has 61% of its kinetic energy on O, 27% on P and 12% on Mn. O moves furthest.", "The optical frequencies at Γ are without the shift of the longitudinal modes, which takes none above the highest.", "The sums over the modes don't count as values, since they need every mode to be real, which is in doubt. With every imaginary mode taken as a real one of the same size, the sums over the zone give a mean frequency of 515 cm⁻¹, a zero-point energy of 95.7 meV per atom, and at 298 K an entropy of 17.0 and a heat capacity of 15.8 J/(K·mol of atoms). The lowest gap in the spectrum runs from 636 to 714 cm⁻¹.", "The forces are those of its calculated antiferromagnetic order at 0 K."]}, "run_times": {"this_property": ["Our DFT code, r²SCAN+U single point, 257 runs (spin-polarised): from 78 s (72 atoms, 32 k-points) to 5.9 min (144 atoms, 16 k-points) on 16 vCPUs (AMD EPYC), summing to 15 h.", "Our DFT code, PBEsol+U single point, 3 runs (72 atoms, spin-polarised): from 18 s (12 k-points) to 38 s (36 k-points) on 16 vCPUs (AMD EPYC), summing to 81 s.", "Our DFT code, PBEsol+U search for the lowest filling of the orbitals (72 atoms, 4 k-points, spin-polarised, light settings): 43 s on 4 vCPUs (AMD EPYC).", "Our DFT code, PBEsol+U relaxation (72 atoms, 12 k-points, spin-polarised, 8 steps): 44 s on 16 vCPUs (AMD EPYC).", "Our DFT code, PBEsol+U single point with band energies, 2 runs (72 atoms, 36 k-points, spin-polarised): 69 s (bands at 33 k-points) and 70 s (bands at 34 k-points) on 16 vCPUs (AMD EPYC).", "Our DFT code, PBEsol+U DFPT permittivity and Born charges with their ground state (72 atoms, 18 k-points, further k-points of its own for the field's response, spin-polarised): 2.6 min on 16 vCPUs (AMD EPYC).", "phonopy, phonon spectrum and thermal properties from given force constants (36 atoms): 14 s on 4 vCPUs (AMD EPYC).", "phonopy, phonon density of states from given force constants (36 atoms): 5 s on 4 vCPUs (AMD EPYC).", "phonopy, phonon dispersion from given force constants (36 atoms): 3 s on 4 vCPUs (AMD EPYC).", "Together these used 244 vCPU-hours."]}}